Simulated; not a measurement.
{"formula": "MgHgSe2", "space_group": "P3m1", "property": "self-trapping of a carrier as a small polaron", "of": {"carrier": "hole"}, "method": {"name": "r²SCAN+rVV10 supercell at one k-point, searched from several distortions in PBEsol, with the carrier's self-interaction avoided by taking its energy from an orbital of the distorted, neutral cell and its forces from a run with a twentieth of it", "program": "VASP 6.6.1, with our DFT code for the permittivities", "known_error": "In 34 cases in oxides and halides, of which only three were free holes, it agreed with measurement on whether a carrier traps itself."}, "notes": ["The values leave out spin–orbit coupling.", "The remaining notes are on the crystal's structure and ground state.", "Without spin–orbit coupling, a narrow gap in r²SCAN+rVV10 of a compound of Sb, Te, Hg or Tl can be too wide as well as too narrow."], "caution": "Some of these results are doubtful; see the notes after them.", "values": {"trapping_energy_eV": 0.0}, "structure": {"cell": {"a": 4.279, "c": 6.94}, "sites": [["Mg", "1a", 0, 0, 0], ["Hg", "1b", "1/3", "2/3", 0.4892], ["Se", "1a", 0, 0, 0.6283], ["Se", "1b", "1/3", "2/3", 0.106]], "relaxed_in": "r²SCAN+rVV10", "starting_structure": "a calculated one from the Open Quantum Materials Database"}, "ground_state": {"method": "r²SCAN+rVV10", "program": "our DFT code", "energy_above_hull_meV_per_atom": 38, "magnetic_order": "none"}, "notes_on_the_results": {"notes": ["The supercell has 48 atoms, and its images lie 11.0 Å apart. In that cell, at one mean-value k-point, away from Γ, VASP relaxed five starting distortions with PBEsol, in which none bound the hole, and then the likeliest of them with r²SCAN+rVV10. In r²SCAN+rVV10, at that k-point, the undistorted cell's highest filled orbital is 75% on Se and 25% on Hg, counting only what lies within spheres about the atoms.", "No self-trapped hole was found. From the likeliest starting structure it spread too far to count as localised in both functionals, even when the forces that it exerts on the atoms were artificially increased. So the trapping energy is given as 0. A large polaron, wider than the cell, isn't ruled out.", "A starting distortion around a single atom was calculated for Se and Hg, and for no other element. The valence-band top is mixed with Hg's 5d levels, which r²SCAN+rVV10 puts too high. That favours a free hole, so a hole that would trap itself may have been missed.", "Another form of this crystal is 3 meV per atom lower, so this one may be unstable to a distortion that this supercell can't hold."]}, "run_times": {"this_property": ["Our DFT code, r²SCAN single point, 2 runs (4 atoms): 5 s (108 k-points) and 10 s (450 k-points) on 4 vCPUs (AMD EPYC).", "Our DFT code, r²SCAN single point with band energies, 2 runs (4 atoms, 243 k-points): 5 s (bands at 4 k-points) and 13 s (bands at 173 k-points) on 4 vCPUs (AMD EPYC).", "Our DFT code, r²SCAN DFPT Γ-point phonons, permittivity and Born charges with their ground state (4 atoms, 450 k-points, further k-points of its own for the field's response): 26 s on 16 vCPUs (AMD EPYC)."]}}